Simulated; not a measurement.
{"formula": "SrCaN4", "space_group": "C2", "property": "electronic permittivity and Born charges", "method": {"name": "HSE06 perturbation theory, with the ions held, on the structure from r²SCAN, in its magnetic order", "program": "dft", "known_error": "In our tests of HSE06 on 15 magnetic insulators, beside four in which it gave no value or didn't finish, the electronic permittivity was typically 6% from the measured one, and no crystal's mean error was much over 10%, except in two compounds of Eu, whose values were 20 and 51% too high."}, "notes": ["HSE06, or a U, can also open a gap in a crystal that is really a metal, and an insulator's response then doesn't apply to it.", "The indices and the reflectance, at normal incidence, hold well below the gap and above the vibrations, and the polarisability is by Clausius and Mossotti's relation. A single permittivity is a mean over directions, and the single index and the reflectance follow from the mean electronic permittivity. The principal indices are listed lowest first, and the birefringence is their spread.", "Tensors have x along a and y in the plane of a and b, and a Born tensor is that of the atom at its site's listed position, with a row for each direction of the field. An element's sites are numbered in the structure's order.", "The structure's stability wasn't tested in HSE06."], "caution": "Some of these results are doubtful; see the notes after them.", "values": {"electronic_permittivity": 7.53, "refractive_index": 2.74, "principal_refractive_indices": [2.464, 2.591, 3.132], "birefringence": 0.668, "reflectance_below_the_gap": 0.217, "electronic_polarisability_Å3_per_formula_unit": 13.9, "electronic_permittivity_tensor": [[9.26, 0, 1.33], [0, 6.71, 0], [1.33, 0, 6.62]], "born_charges_e": [{"site": "Sr", "mean": 2.44, "tensor": [[2.39, 0, -0.53], [0, 2.69, 0], [0.01, 0, 2.24]]}, {"site": "Ca", "mean": 2.8, "tensor": [[2.75, 0, 0.35], [0, 2.67, 0], [0.11, 0, 2.99]]}, {"site": "N1", "mean": -1.52, "tensor": [[-1.51, 0.65, -0.61], [0.03, -1.24, -0.14], [-0.25, 0.48, -1.81]]}, {"site": "N2", "mean": -1.1, "tensor": [[-1.06, 0.6, 0.7], [-0.1, -1.44, 0.17], [0.19, 0.33, -0.8]]}]}, "structure": {"cell": {"a": 6.417, "b": 4.1, "c": 6.689, "beta": 105.2}, "sites": [["Sr", "2a", 0, 0, 0], ["Ca", "2b", 0, 0.6057, 0.5], ["N", "4c", 0.1999, 0.1756, 0.6834], ["N", "4c", 0.2022, 0.4455, 0.2113]], "relaxed_in": "r²SCAN", "starting_structure": "a calculated one from the Open Quantum Materials Database"}, "ground_state": {"method": "r²SCAN", "program": "dft", "energy_above_hull_meV_per_atom": 27, "magnetic_order": "antiferromagnetic"}, "notes_on_the_results": {"notes": ["Those differ slightly, which adds to the error of any difference between the runs, and can by itself fail a check.", "The field's first k-mesh was too coarse, so HSE06's response is from a finer one.", "The crystal has no gap in r²SCAN, and a separate run found one of 0.27 eV in HSE06.", "Where the gap without exact exchange is narrow or closed, as it is here, HSE06's electronic permittivity can be far off.", "The remaining notes are on the crystal's structure and ground state.", "Only some starts reach its moments, and DFT often gives such a metal moments that the real one lacks, so this one's may not be real."]}, "run_times": {"this_property": ["HSE06 single point (12 atoms, 64 k-points, spin-polarised): 24 s on 16 vCPUs (AMD EPYC).", "HSE06 DFPT permittivity and Born charges with their ground state (12 atoms, 64 k-points, spin-polarised): 21 min on 32 vCPUs (Intel Xeon).", "PBEsol single point, 2 runs: 28 s (12 atoms, 72 k-points, spin-polarised) and 28 s (6 atoms, 1,176 k-points) on 4 vCPUs (Intel Xeon).", "PBEsol single point, 3 runs (12 atoms, 576 k-points): from 10 s to 29 s (spin-polarised) on 16 vCPUs, summing to 56 s.", "PBEsol single point with band energies (6 atoms, 500 k-points, bands at 710 k-points): 17 s on 16 vCPUs (Intel Xeon).", "HSE06 DFPT permittivity and Born charges with their ground state (12 atoms, 225 k-points, further k-points of its own for the field's response, spin-polarised): 39 min on 32 vCPUs (Intel Xeon).", "Together these used 33 vCPU-hours."]}}